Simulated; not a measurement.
{"property": "XPS core-level shifts at a defect", "host": "rhombohedral LaAlO₃", "formula": "LaAlO3", "space_group": "R-3c", "defect": "Ca on a site of La next to N on a site of O", "symbol": "Ca_La–N_O(+2)", "charge": 2, "series": ["Core-level shifts of N in rhombohedral LaAlO₃", "Core-level shifts of Ca in rhombohedral LaAlO₃", "Core-level shifts of the host's atoms around a guest on a site of La next to N on a site of O in rhombohedral LaAlO₃"], "method": "Every value is calculated by DFT, and not measured, in the plane-wave PAW program VASP 6.6.1. The cell has 160 sites, on a lattice from r²SCAN in our DFT code, with one mean-value k-point, a cutoff of 410 eV and the PAW files Al_GW, Ca_sv, La, N and O. The start is the lowest state of this charge in an earlier search of many sites, shapes and spins, in r²SCAN and HSE06. Its relaxation is in the meta-GGA r²SCAN, as a closed shell. That state's bonds, charges and core levels are used to choose at most three atoms, within 5.5 Å of the defect. On that structure, r²SCAN, the screened hybrid HSE06 and the GGA PBEsol give each one's binding energy as the difference of two total energies (ΔSCF), without and with a whole core hole. Its electron leaves the cell, the valence electrons relax, and the atoms and the other core electrons are held. The hole has no spin, and there is no spin–orbit coupling. Such an energy holds a constant of the PAW file, so only its shift is given, from a reference in the same supercell. Our own code aligns each cell with the perfect one by its far atoms' core levels, and takes out the potential of a charged defect's images, as Kumagai and Oba's point charges (Phys. Rev. B 89, 195205) in the crystal's calculated static permittivity. Bader charges are from critic2, with the smooth valence density summed in the whole density's basins, so they can differ from all-electron ones. The warm-ups start from neutral atoms' density, which in a charged cell draws a harmless warning from VASP's mixer (BRMIX).", "definitions": "A positive shift is to a higher binding energy. It's that between two peaks of one sample, with one Fermi level, in the limit of few defects. A defect that moves the Fermi level also moves all the peaks together, which isn't counted. A charged defect's own potential is counted, with no screening by free carriers or by a nearby defect of the other sign. The initial-state part is from the Kohn–Sham core level in the ground state, and the screening part is the rest, which is negative where the electrons screen the hole better than at the reference. The final state is the one that an SCF with a closed shell reached, and there are no satellites, widths or intensities. Few atoms lie beside a dilute defect, so a shift doesn't show that its peak could be seen. A small v is a vacancy.", "lab_check": "This method missed its lab check, whose mark was a mean miss of 25%. On 36 shifts of a host's atom with one or two known bonds changed, r²SCAN's mean miss was 0.63 eV, or 56% of the measured shifts' mean size (59% in HSE06 and 52% in PBEsol). Of the 34 that were measured at 0.3 eV or more, it gave 33 the right sign and 1 almost no shift, but it gave the smaller shift of Si–H in silicon the wrong sign. All are lines of O, C, Si, Ge or As, so no metal's line was checked, and none was measured at a lone defect in a bulk crystal. They are of the same bond at a surface, at an interface or in a film, where its strain, screening and charge differ. Our shift was too large in 13 of the 14 where our defect was charged (mostly O–H), and too small in 15 of the 22 where it was neutral. On 6 shifts between two forms of a guest, mostly in heavily doped or implanted samples, r²SCAN's mean miss was 2.55 eV (89%), with every sign right. Most of that miss is from two shifts in SiO₂ between forms of opposite charge, which it made about 2.5 times too large.", "known_error": "In our tests in r²SCAN, a cell about twice as large moved 35 shifts at 16 charged defects by a mean 0.02 eV (1.5% of their mean size) and at most 0.08, and 12 shifts at 6 neutral ones by a mean 0.04 eV (6%) and at most 0.15, at a deep defect in silicon. A cutoff of 600 eV with harder PAW files for the light elements moved 20 shifts by a mean 0.01 eV (0.7%). Like atoms' core levels in the perfect cells differ by up to 0.04 eV, and mostly by under 0.01, so a shift of under 0.1 eV means little. Searching 61 defects again, with three times the random moves, found a lower state at 7 of their 183 stable charges (4%).", "notes": ["A list of an atom's neighbours stops at twelve or fourteen, and may skip mere contacts, so more atoms can lie within its range of lengths.", "In our tests on a few gas molecules, the frozen core of this PAW file for Al put two Al 2p shifts a mean 0.15 eV (12%) off all-electron ΔSCF's in PySCF."], "lines": [{"line": "N 1s", "atom": "N1", "which": "the defect's own N", "neighbours_in_r²SCAN": "2 O at 1.51 Å, 1 Al at 1.84 Å, 1 Ca at 2.29 Å and 3 La at 3.17 to 3.24 Å", "Bader_charge_in_r²SCAN_e": -0.43, "against": "the line of N_O(-1) in the same crystal", "shift_eV": {"r²SCAN": 6.57, "HSE06": 6.72, "PBEsol": 6.16}, "agreement_between_methods": "The three methods agree on the sign. They span 0.56 eV, or 9% of their mean size.", "parts_in_r²SCAN_eV": {"initial_state": 5.86, "screening": 0.71}, "alignment_and_images_included_in_r²SCAN_eV": 0.24, "reference_sites_in_r²SCAN": [{"neighbours": "2 Al at 1.90 Å and 4 La at 2.46 to 2.76 Å", "Bader_charge_e": -2.02}]}, {"line": "Ca 2p", "atom": "Ca2", "which": "the defect's own Ca", "neighbours_in_r²SCAN": "1 N at 2.29 Å, 9 O at 2.34 to 2.87 Å and 1 Al at 2.88 Å", "Bader_charge_in_r²SCAN_e": 1.58, "against": "the line of Ca_La(-1) in the same crystal", "shift_eV": {"r²SCAN": -0.57, "HSE06": -0.58, "PBEsol": -0.51}, "agreement_between_methods": "The three methods agree on the sign. They span 0.07 eV, or 13% of their mean size.", "parts_in_r²SCAN_eV": {"initial_state": -0.59, "screening": 0.02}, "alignment_and_images_included_in_r²SCAN_eV": 0.36, "reference_sites_in_r²SCAN": [{"neighbours": "12 O at 2.50 to 2.88 Å", "Bader_charge_e": 1.62}]}, {"line": "Al 2p", "atom": "Al5", "which": "the Al whose bonds the defect changes most, or one of several such, which is on or near a site of its own, 1.8 Å from the nearest part of the defect", "neighbours_in_r²SCAN": "5 O at 1.73 to 2.10 Å and 1 N at 1.84 Å", "Bader_charge_in_r²SCAN_e": 2.47, "against": "the line of Al in the perfect crystal", "shift_eV": {"r²SCAN": 0.21, "HSE06": 0.25, "PBEsol": 0.18}, "agreement_between_methods": "The three methods agree on the sign. They span 0.07 eV, or 33% of their mean size.", "parts_in_r²SCAN_eV": {"initial_state": 0.21, "screening": 0.0}, "alignment_and_images_included_in_r²SCAN_eV": 0.11, "reference_sites_in_r²SCAN": [{"neighbours": "6 O at 1.90 Å", "Bader_charge_e": 2.52}]}], "structure_in_r²SCAN": {"shape": "One N lies between the sites, with 2 O at 1.51 Å, 1 Al at 1.84 Å, 1 Ca at 2.29 Å and 2 La at 3.17 to 3.19 Å. One Ca lies 0.43 Å from a 12-fold site of La, with 1 N at 2.29 Å, 10 O at 2.34 to 3.01 Å and 1 Al at 2.88 Å. A 6-fold site of O is empty, 1.50 Å from the N and 2.92 Å from the Ca. Those two atoms are 2.29 Å apart.", "largest_force_eV_per_Å": 0.03, "triplet_above_the_closed_shell_at_this_structure_and_k_point_eV": 3.64, "nearest_and_most_shifted_atoms": {"columns": "atom, x, y and z (Å from the defect's middle), Bader charge (e), and initial-state shift (eV; Al 2p, Ca 2p, N 1s and O 1s) from its own site in the perfect crystal, or for one of the defect's own atoms from its reference", "rows": ["N1 0.426 -0.588 0.440 -0.43 +5.86", "Ca2 0.457 1.593 -0.272 +1.58 -0.59", "O3 1.750 -1.157 -0.001 -1.03 +2.63", "O4 0.560 -0.445 1.941 -1.03 +2.62", "Al5 0.364 -2.317 1.067 +2.47 +0.21", "Al6 -2.430 -0.291 -1.363 +2.49 +0.27", "O7 -0.909 3.492 -0.126 -1.57 +0.11", "O8 0.472 2.730 -2.336 -1.57 +0.13", "O9 1.796 3.667 -0.178 -1.56 +0.19", "O10 -2.089 -1.947 -2.174 -1.56 +0.45", "O11 -3.404 -1.227 -0.061 -1.56 +0.44", "O12 2.977 1.248 -0.239 -1.57 +0.03", "O13 1.636 2.062 1.968 -1.57 +0.05", "O14 -1.146 -2.576 1.907 -1.58 +0.68", "O15 -1.047 0.438 -2.360 -1.57 +0.30", "O16 0.200 -3.398 -0.298 -1.58 +0.66", "O17 1.610 -2.995 2.056 -1.58 +0.60", "O18 -3.795 0.233 -2.380 -1.57 +0.44"]}, "references": {"Ca_La(-1)": "One Ca lies on a 12-fold site of La, with 12 O at 2.50 to 2.88 Å.", "N_O(-1)": "One N lies on a 6-fold site of O, with 2 Al at 1.90 Å and 4 La at 2.46 to 2.76 Å."}, "primitive_cell_Å": ["-2.6844 1.5498 4.3704", "-2.6844 -1.5498 -4.3704", "0.0000 -3.0997 4.3704"], "supercell_matrix": [[-1, 1, -1], [-1, 1, 3], [3, 1, -1]], "nearest_image_Å": 13.1}, "run_times": ["r²SCAN relaxation in VASP, with core levels and a triplet's single point, 3 runs (160 atoms): 1,234 to 2,731 s each on 16 vCPUs (AMD EPYC).", "r²SCAN relaxation of the perfect cell in VASP, with core levels (160 atoms): 335 s on 16 vCPUs (Intel Xeon).", "r²SCAN single point in VASP, and its Bader charges in critic2, 4 runs (160 atoms): 338 to 606 s each on 16 vCPUs (AMD EPYC, Intel Xeon).", "r²SCAN single points without a core hole and with each, in VASP, from a semilocal warm-up, 5 runs (160 atoms): 584 to 2,675 s each on 16 vCPUs (AMD EPYC, Intel Xeon).", "HSE06 single point without a core hole, in VASP, from a semilocal warm-up, 4 runs (160 atoms): 1,939 to 4,889 s each on 16 vCPUs (AMD EPYC).", "HSE06 single point with a core hole, in VASP, from a semilocal warm-up, 7 runs (160 atoms): 1,308 to 3,089 s each on 16 vCPUs (AMD EPYC, Intel Xeon).", "PBEsol single points without a core hole and with each, in VASP, from a semilocal warm-up, 5 runs (160 atoms): 307 to 985 s each on 16 vCPUs (AMD EPYC).", "PBEsol single point without a core hole, in VASP, from a semilocal warm-up (160 atoms): 353 s on 16 vCPUs (AMD EPYC)."]}